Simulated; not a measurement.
{"formula": "YScC", "space_group": "C2/m", "property": "magnetic moments under pressure", "method": {"name": "r²SCAN+rVV10, from cells of slightly less and more volume with the shape and atoms relaxed, at 0 K", "program": "dft", "known_error": "In our tests of r²SCAN on three strongly magnetic metals, the net moment's fall with pressure was within 12% of the measured one in two of them, but three times too small in YFe₂, and in 29 crystals whose d ln m/d ln V was 1 or more, another meta-GGA found no magnetic order in half, and typically differed by a factor of two in the rest."}, "notes": ["Its molecules, chains or layers are only weakly bound to one another, so the modulus, and any slope per GPa, is rough."], "caution": "The crystal's structure or ground state is in some doubt; see the notes after the results.", "structure": {"cell": {"a": 11.889, "b": 3.486, "c": 5.985, "beta": 101.7}, "sites": [["Y", "4i", 0.1319, 0, 0.366], ["Sc", "4i", 0.352, 0, 0.1229], ["C", "4i", 0.2466, 0, 0.76]], "relaxed_in": "r²SCAN+rVV10", "starting_structure": "a calculated one from the Alexandria database"}, "values": {"log_moment_slope_with_log_volume": 0.6, "hydrostatic_bulk_modulus_GPa": 71.0}, "ground_state": {"method": "r²SCAN+rVV10", "program": "dft", "energy_above_hull_meV_per_atom": 12, "magnetic_order": "ferromagnetic", "kind_of_order_is_decided_in_this_method": false}, "notes_on_the_results": {"notes": ["With 2% less and more volume (steps of 0.02 in ln V), and the shape and atoms relaxed, in the same magnetic order, the pressure changes by +1.48 and −1.36 GPa, which is a bulk modulus of 71.0 GPa. Each 1% of volume changes a by 0.49%, b by 0.24% and c by 0.27%, and the angles too.", "The integral of the spin density's size, which is 0.15 μB per atom, changes by −0.94% when squeezed and by +1.46% when stretched, so d ln m/d ln V is 0.60. The net moment changes by −0.008 and +0.010 μB per formula unit.", "The remaining notes are on the crystal's structure and ground state.", "The magnetic order is undecided, since no order with opposed spins was tried. DFT often gives a metal weak moments that the real one lacks, so this one's may not be real."]}, "run_times": {"this_property": ["r²SCAN+rVV10 relaxation in a fixed cell, 9 runs (6 atoms, 768 k-points, spin-polarised): from 30 s (2 steps) to 68 s (3 steps) on 16 vCPUs (Intel Xeon), summing to 6.7 min."]}}